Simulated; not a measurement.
{"formula": "Sr2Pd2Ga", "space_group": "C2/c", "property": "electric field gradients and quadrupole couplings", "method": {"name": "r²SCAN", "program": "our DFT code", "known_error": "In our tests on 74 crystals, 83 quadrupole couplings of various elements lay typically 10% from the measured ones, and within 25% four times in five, though small ones can be far off."}, "notes": ["The gradients are for atoms at rest. Vzz is the tensor's principal value of largest size. A coupling is the size of eQVzz/h, for the isotope's tabulated quadrupole moment Q (Stone, IAEA, INDC(NDS)-0833, 2021).", "The gradient at Pd is what is left of large parts that cancel. In our repeats of gradients over 0.3 × 10²¹ V/m² that passed our other checks, our DFT code's and VASP's sizes differed by over a quarter at 3 of 36 sites of Pd and 12 of 55 of Pt."], "caution": "Some of these results are doubtful; see the notes after them.", "values": {"sites": {"Sr": {"Vzz_1e21_V_per_m2": 6.32, "asymmetry": 0.95, "isotope": "87Sr", "quadrupole_coupling_size_MHz": 46.6, "highest_NQR_line_MHz": 7.17}, "Pd": {"Vzz_1e21_V_per_m2": 11.6, "asymmetry": 0.76, "isotope": "105Pd", "quadrupole_coupling_size_MHz": 185, "highest_NQR_line_MHz": 51.0}, "Ga": {"Vzz_1e21_V_per_m2": -3.07, "asymmetry": 0.25, "Vzz_axis": "towards a neighbouring Pd", "isotope": "69Ga", "quadrupole_coupling_size_MHz": 12.7, "highest_NQR_line_MHz": 6.42}}}, "structure": {"cell": {"a": 10.186, "b": 6, "c": 8.038, "beta": 102.44}, "sites": [["Sr", "8f", 0.15, 0.1319, 0.1485], ["Pd", "8f", 0.1251, 0.3707, 0.5037], ["Ga", "4e", 0, 0.6184, 0.25]], "relaxed_in": "r²SCAN", "starting_structure": "a calculated one from the Alexandria database"}, "ground_state": {"method": "r²SCAN", "program": "our DFT code", "energy_above_hull_meV_per_atom": 0, "magnetic_order": "none"}, "notes_on_the_results": {"notes": ["By Löwdin's projections, Ga's p orbital along the axis of Vzz holds 0.76 electrons, and the two across it 0.78 each on average. These counts move charge from anions to cations, so they compare only between sites with like neighbours, and to about 0.03 electron. In our tests an imbalance of under 0.2 electron followed the gradient poorly.", "At Sr and Pd, a coarser mesh of k-points may change the gradient by up to a quarter, or by 0.04 × 10²¹ V/m² where it is small.", "Where the asymmetry is near 1, Vzz's sign and axis say little."]}, "run_times": {"this_property": ["Our DFT code, r²SCAN single point with electric field gradients, 2 runs (10 atoms): 22 s (784 k-points) and 40 s (1,680 k-points) on 16 vCPUs (AMD EPYC).", "Our DFT code, r²SCAN single point (10 atoms, 384 k-points): 16 s on 16 vCPUs (AMD EPYC).", "Together these used 21 vCPU-minutes."]}}